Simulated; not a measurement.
{"formula": "Ba2Ca2P2O", "space_group": "I4/mmm", "property": "Bader charges", "method": {"name": "r²SCAN+rVV10, with Bader's analysis of the density", "program": "our DFT code", "known_error": "In our tests on over 100 crystals, our DFT code's and VASP's mean charges of an element differed by 0.01 e in the median, and by about 0.3 e at most, in perchlorates, where our DFT code's match a calculation with all the electrons."}, "notes": ["A Bader charge is not an oxidation state: in a salt it's usually smaller, and in an alloy it also counts how the atoms share the space.", "Our own script averages the atoms' charges, and gives any maximum of the density on a bond between two like atoms of a non-metal or metalloid to those atoms."], "caution": "The crystal's structure or ground state is in some doubt; see the notes after the results.", "structure": {"cell": {"a": 4.629, "c": 16.609}, "sites": [["Ba", "4e", 0, 0, 0.1706], ["Ca", "4c", 0, 0.5, 0], ["P", "4e", 0, 0, 0.3759], ["O", "2a", 0, 0, 0]], "relaxed_in": "r²SCAN+rVV10", "starting_structure": "a calculated one, made by putting other elements into a structure from the Materials Project or the Crystallography Open Database and relaxing it with the learned potential PET-OMat"}, "values": {"mean_charges_e": {"Ba": 1.32, "Ca": 1.43, "P": -2.0, "O": -1.51}, "mean_basin_volumes_Å3": {"Ba": 28.8, "Ca": 13.1, "P": 39.5, "O": 15.2}}, "ground_state": {"method": "r²SCAN+rVV10", "program": "our DFT code", "energy_above_hull_meV_per_atom": 0, "magnetic_order": "none"}, "notes_on_the_results": {"notes": ["The remaining notes are on the crystal's structure and ground state.", "At its size, the gap in r²SCAN+rVV10 is typically 20 to 40% too narrow, by our tests, and can be under half the real one."]}, "run_times": {"this_property": ["Our DFT code, r²SCAN+rVV10 single point with Bader charges (7 atoms, 243 k-points): 8 s on 4 vCPUs (AMD EPYC)."]}}